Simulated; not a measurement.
{"reaction": "Ni(iPr-fmd)2 → Ni(iPr-fmd) + iPr-fmd", "what": "Loss of iPr-fmd from bis(N,N'-diisopropylformamidinato)nickel as a radical, in the gas", "ligands": {"iPr-fmd": "N,N'-diisopropylformamidinato"}, "about": "Each species is calculated as one uncharged molecule in vacuum, in its lowest form found, whatever its form in a real solid, liquid or vapour. Molecules are chosen to fill series, and some have never been made.", "series": ["Loss of iPr-fmd from M(iPr-fmd)2 as a radical, in the gas", "Loss of X from NiX2 as a radical, in the gas"], "method": {"program": "The DFT code, in Gaussian basis sets, with all electrons and scalar relativity (X2C).", "structures": "Shapes, conformers and spins were searched with the learned potential OrbMol-v2. The lowest few of each spin were then relaxed in PBE0-D3(BJ), which also gave the harmonic vibrations. That used x2c-TZVPPall on C and H, and the energies' basis on other atoms.", "energies": "Single points on those structures, each with a search for lower electronic states, in x2c-TZVPPall (quadruple zeta from K on) with added diffuse functions, and with no counterpoise correction. Open shells are unrestricted, and so is a singlet where that lowers it. Each species has the spin that is lowest in ωB97M-V, which is the main method. ωB97M(2) is a double hybrid. Its second-order term can fail badly for a partly filled d shell, above all in the first row.", "thermal_terms": "An ideal gas at 1 bar, of rigid rotors with PBE0-D3(BJ)'s unscaled harmonic vibrations. The entropy of modes under about 100 cm⁻¹ is damped by Grimme's formula. Only one conformer counts, so entropies and free energies of floppy molecules are rough. All the methods share these terms, and the spin–orbit shift.", "charges_and_bond_orders": "Intrinsic charges and spin populations come from the DFT code's own form of intrinsic atomic orbitals, and bond orders are Wiberg–Mayer indices in similar orbitals.", "spin_orbit_coupling": "Only degenerate radicals' first-order lowering is counted, from their PBE0 orbitals, or for a free atom from the DFT code's built-in PBE atom."}, "check_against_measurements": "This reaction counts as unchecked, as the check had too few cases like it. On 30 measured transition metals' bond enthalpies (nearly all to F, Cl or methyl, and none of them to Zr or Hf), ωB97M-V is off by a mean of 18 kJ/mol (4.8%), and passes the marks that were set beforehand.", "check_of_the_search": "Of 139 random reactions that were searched again, with 2.5 times the effort and other random starts, 0 of 263 species and 2 of 32 saddles came out over 4 kJ/mol lower. The largest fall in a barrier was 41 kJ/mol (13%). The reaction enthalpies moved by a mean of 0.1 kJ/mol (0.04%). That leaves out 1 whose repeat hadn't ended.", "doubts": ["Some of these results are doubtful; see the notes after them."], "products_less_reactants": {"enthalpy_at_298_K_kJ_per_mol": {"ωB97M-V": 335.8, "PBE0-D3(BJ)": 328.6, "r²SCAN-D4": 354.9, "ωB97M(2)": 375.0}, "agreement": "The 4 values agree on its sign. They span 46 kJ/mol, or 14% of ωB97M-V's.", "its_parts_kJ_per_mol": {"ωB97M-V electronic energy": 347.7, "spin–orbit shift": 0.0, "PBE0-D3(BJ) zero-point energy": -13.5, "heating to 298 K": 1.6}, "PBE0-D3(BJ)_entropy_at_298_K_J_per_mol_K": 235, "ωB97M-V_Gibbs_energy_at_1_bar_kJ_per_mol": {"298 K": 266, "500 K": 217, "700 K": 169}, "D3(BJ)_dispersion's_part_of_PBE0's_value_kJ_per_mol": 30.6}, "the_broken_bond_in_PBE0-D3(BJ)": {"ligand": "iPr-fmd", "binds": "by 2 of its 2 possible donor atoms", "distances_Å": {"Ni–N": [1.923, 1.927]}, "sum_of_those_bonds'_orders": 0.82, "ligand's_intrinsic_charge_e": -0.45, "ligand's_Bader_charge_e": -0.48, "electronic_energy_to_part_the_unrelaxed_fragments_kJ_per_mol": 399, "their_relaxation_afterwards_kJ_per_mol": {"the rest": -21, "the ligand": -38}}, "ceilings_on_the_rate": {"method": "A rough ceiling, as no path was searched: the equilibrium constant, times the rate at which the two products would rejoin if every collision of hard spheres 5 Å across did so, and at most kT/h. A barrier to rejoining, a change of spin or the need to line up makes the real rate lower, perhaps by powers of ten. It's the forward rate alone, in the high-pressure limit, so a small molecule at a reactor's pressure can be far slower, and a surface far faster. The rates aren't checked against measurements, and an error of 10 kJ/mol changes one 8-fold at 300 °C. The methods share their entropies, whose error can be tenfold too, and isn't in the spread.", "200 °C": {"log10_of_the_rate_per_s": {"ωB97M-V": -15.0, "PBE0-D3(BJ)": -14.3, "r²SCAN-D4": -17.2, "ωB97M(2)": -19.4}, "spread_across_methods_in_powers_of_ten": 5.1, "in_ωB97M-V": {"set_by": "the products' parting", "ΔH_kJ_per_mol": 334, "log10_of_the_prefactor_of_exp(−ΔH/RT)_per_s": 21.8}}, "300 °C": {"log10_of_the_rate_per_s": {"ωB97M-V": -8.6, "PBE0-D3(BJ)": -7.9, "r²SCAN-D4": -10.3, "ωB97M(2)": -12.2}, "spread_across_methods_in_powers_of_ten": 4.2, "in_ωB97M-V": {"set_by": "the products' parting", "ΔH_kJ_per_mol": 333, "log10_of_the_prefactor_of_exp(−ΔH/RT)_per_s": 21.8}}, "400 °C": {"log10_of_the_rate_per_s": {"ωB97M-V": -4.1, "PBE0-D3(BJ)": -3.5, "r²SCAN-D4": -5.6, "ωB97M(2)": -7.1}, "spread_across_methods_in_powers_of_ten": 3.6, "in_ωB97M-V": {"set_by": "the products' parting", "ΔH_kJ_per_mol": 332, "log10_of_the_prefactor_of_exp(−ΔH/RT)_per_s": 21.7}}}, "species": [{"species": "Ni(iPr-fmd)2", "name": "bis(N,N'-diisopropylformamidinato)nickel", "formula": "C14H30N4Ni", "spin": "singlet", "spins_tried": ["singlet", "triplet"], "electronic_energies_of_other_low_spins_over_this_one_kJ_per_mol": {"triplet": {"ωB97M-V": 4.6, "PBE0-D3(BJ)": 1.0, "r²SCAN-D4": 18.7, "ωB97M(2)": 64.3}}, "starts_relaxed": {"by the learned potential": 98, "by DFT, until clearly higher": 5}, "in_PBE0-D3(BJ)": {"bonds_to_the_centre": [{"ligand": "iPr-fmd", "count": 2, "binds": "by 2 of its 2 possible donor atoms", "distances_Å": {"Ni–N": [1.923, 1.927]}, "sum_of_those_bonds'_orders": 0.82, "ligand's_intrinsic_charge_e": -0.45}], "angles_degrees": {"N–Ni–N": [69, 111, 180]}, "centre's_charge_e": {"intrinsic": 0.89, "Bader": 0.97}, "dipole_moment_D": 0.01, "highest_filled_level_eV": -5.26, "orbital_gap_eV": 4.84, "zero_point_energy_kJ_per_mol": 1139.1, "entropy_at_298_K_J_per_mol_K": 674, "strongest_harmonic_infrared_bands_[cm⁻¹,km/mol]": [[1229, 181], [1262, 279], [1642, 989], [3049, 253], [3132, 242]], "atoms_Å": "Ni 0.000 0.000 0.000; C 1.840 -0.363 3.454; C 1.723 0.848 2.543; C 0.655 1.815 3.040; N 1.452 0.441 1.188; C 2.080 0.970 0.166; N 1.529 0.634 -0.979; C 1.830 1.299 -2.227; C 1.173 2.673 -2.304; C 3.327 1.382 -2.490; H 0.895 -0.908 3.483; H 2.090 -0.061 4.473; H 2.611 -1.044 3.093; H 2.689 1.374 2.547; H 0.631 2.715 2.424; H 0.840 2.107 4.076; H -0.330 1.347 2.981; H 2.942 1.639 0.279; H 1.394 0.676 -3.014; H 1.299 3.116 -3.294; H 1.619 3.349 -1.569; H 0.106 2.599 -2.089; H 3.825 2.041 -1.774; H 3.787 0.395 -2.425; H 3.513 1.787 -3.486; C -3.326 -1.392 2.488; C -1.829 -1.299 2.227; C -1.165 -2.670 2.305; N -1.530 -0.633 0.979; C -2.080 -0.969 -0.166; N -1.451 -0.441 -1.188; C -1.725 -0.843 -2.543; C -0.660 -1.809 -3.045; C -1.843 0.371 -3.450; H -3.819 -2.054 1.773; H -3.792 -0.408 2.421; H -3.511 -1.796 3.485; H -1.398 -0.674 3.015; H -1.607 -3.348 1.570; H -1.289 -3.114 3.295; H -0.098 -2.590 2.090; H -2.944 -1.636 -0.279; H -2.693 -1.368 -2.547; H -0.847 -2.098 -4.082; H -0.636 -2.712 -2.432; H 0.326 -1.343 -2.987; H -0.898 0.916 -3.478; H -2.095 0.074 -4.470; H -2.613 1.052 -3.085"}}, {"species": "Ni(iPr-fmd)", "name": "(N,N'-diisopropylformamidinato)nickel", "formula": "C7H15N2Ni", "spin": "doublet", "⟨S²⟩_in_ωB97M-V": 0.778, "spins_tried": ["doublet", "quartet"], "starts_relaxed": {"by the learned potential": 42, "by DFT, until clearly higher": 2}, "in_PBE0-D3(BJ)": {"bonds_to_the_centre": [{"ligand": "iPr-fmd", "count": 1, "binds": "by 2 of its 2 possible donor atoms", "distances_Å": {"Ni–N": [1.968, 1.969]}, "sum_of_those_bonds'_orders": 0.78, "ligand's_intrinsic_charge_e": -0.55}], "angles_degrees": {"N–Ni–N": [69]}, "centre's_charge_e": {"intrinsic": 0.55, "Bader": 0.57}, "centre's_intrinsic_spin_population": 0.9, "dipole_moment_D": 0.44, "highest_filled_level_eV": -4.91, "orbital_gap_eV": 3.28, "zero_point_energy_kJ_per_mol": 565.5, "entropy_at_298_K_J_per_mol_K": 468, "strongest_harmonic_infrared_bands_[cm⁻¹,km/mol]": [[1370, 156], [1618, 873], [3041, 102], [3118, 137], [3129, 116]], "atoms_Å": "Ni 0.000 0.000 0.000; C -1.281 2.971 -2.151; C -1.517 1.507 -2.497; C -0.651 1.081 -3.674; N -1.259 0.672 -1.356; C -2.183 -0.058 -0.777; N -1.800 -0.752 0.269; C -2.680 -1.623 0.999; C -2.739 -1.211 2.462; C -2.235 -3.073 0.861; H -1.471 3.618 -3.011; H -1.927 3.284 -1.329; H -0.244 3.116 -1.837; H -2.572 1.389 -2.786; H -0.834 1.709 -4.548; H 0.406 1.166 -3.408; H -0.848 0.042 -3.942; H -3.218 -0.085 -1.146; H -3.691 -1.534 0.576; H -1.741 -1.268 2.905; H -3.403 -1.865 3.032; H -3.091 -0.183 2.561; H -1.220 -3.189 1.252; H -2.227 -3.377 -0.187; H -2.893 -3.745 1.415"}}, {"species": "iPr-fmd", "name": "the neutral radical of the N,N'-diisopropylformamidinato ligand", "formula": "C7H15N2", "smiles": "CC(C)[N]C=NC(C)C", "spin": "doublet", "⟨S²⟩_in_ωB97M-V": 0.785}], "notes_on_the_results": {"doubts": ["In ωB97M-V the triplet of Ni(iPr-fmd)2 is only 5 kJ/mol higher, which is too little to be sure of its spin."]}, "run_times": ["search over shapes, conformers and spins, with the learned potential OrbMol-v2, 3 runs (24 to 49 atoms): 85 to 1,697 s each on 4 vCPUs (AMD EPYC).", "PBE0-D3(BJ) relaxations and vibrations, in the DFT code (49 atoms): 4,127 s on 32 vCPUs (AMD EPYC).", "single points in four functionals, with PBE0's charges and bond orders, in the DFT code, 2 runs (49 atoms): 470 to 688 s each on 32 vCPUs (AMD EPYC).", "PBE0-D3(BJ) relaxations and vibrations, in the DFT code, 2 runs (24 to 25 atoms): 159 to 874 s each on 8 vCPUs (AMD EPYC).", "single points in four functionals, with PBE0's charges and bond orders, in the DFT code, 2 runs (24 to 25 atoms): 88 to 857 s each on 8 vCPUs (AMD EPYC).", "PBE0-D3(BJ) single points of the two unrelaxed fragments, in the DFT code (25 atoms): 25 s on 16 vCPUs (AMD EPYC)."]}